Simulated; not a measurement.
{"formula": "Rb4Ce3HfSe8", "space_group": "R-3m", "property": "orbital make-up of the electronic states", "method": {"name": "r²SCAN+rVV10, with Löwdin's projections of the states", "program": "our DFT code", "known_error": "In our tests on 61 crystals, our DFT code and VASP agreed within 0.05 eV on a centre and 1 point on a share nine times in ten, but another choice of orbitals often changes a share by 10 to 60% of itself, and typically moves a centre by 0.1 eV, or by 0.3 for an early metal's d and 0.7 for a metal's p."}, "notes": ["Our DFT code projects the states on free atoms' orbitals, made orthogonal by Löwdin's method, and our own script averages over energy, so counts and shares are approximate.", "A shell's centre is the mean energy of the middle 80% of its filled states, over all its element's atoms, and its marks are the means around their 10% and 90% points. Its count includes its share of the bonds, so a formally empty shell has one too.", "Energies are from the Fermi level, and states are counted down to −12 eV, or −17 for Rb 4p, Ce 5d, Hf 5d and Se 4p. A shell may have gaps between its marks, so its centre is a mean and needn't be a level. Weight in a distant band can pull a mark far out, and the centre too.", "Densities of states are of both spins, and are converged to about 5%, except beside narrow peaks and in dips. Those at the Fermi level are averaged over about 0.1 eV, so beside a steep edge they take in its tail.", "The empty d shell of Rb isn't projected on, though those of Ca, Sr and Ba are. So the other atoms' figures take in part of that weight, and can read up to about a fifth higher than they would beside one of those three.", "The rest of the states lies in shells that aren't named, such as most elements' outer s, or in no orbital, as between the atoms. Most metals' empty p shells aren't projected on, so their neighbours' counts and shares take in part of that weight.", "The d shell of Ce is wide enough to take in part of the neighbours' states, so its weight in the filled states and at the Fermi level can be too high.", "The remaining notes are on the crystal's structure and ground state.", "r²SCAN leaves the 4f electron of trivalent Ce at the Fermi level, which can make an insulator a metal. A partly filled 4f shell has several states in r²SCAN, and a calculation can end in one that is up to 0.1 eV per atom above the lowest.", "r²SCAN+rVV10 can give a metal moments that are too large, or that the real one lacks, and can choose the wrong order."], "caution": "The crystal's structure or ground state is in some doubt; see the notes after the results.", "values": {"filled_shells": {"Rb 4p": {"electrons_per_atom": 6.0, "centre_eV": -12.77, "lower_mark_eV": -13.5, "upper_mark_eV": -12.4}, "Ce 5d": {"electrons_per_atom": 1.8, "centre_eV": null, "lower_mark_eV": null, "upper_mark_eV": -2.4}, "Ce 4f": {"electrons_per_atom": 1.3, "centre_eV": -0.96, "lower_mark_eV": -2.9, "upper_mark_eV": -0.6}, "Hf 5d": {"electrons_per_atom": 2.6, "centre_eV": null, "lower_mark_eV": null, "upper_mark_eV": -1.1}, "Se 4p": {"electrons_per_atom": 4.8, "centre_eV": -3.78, "lower_mark_eV": -4.9, "upper_mark_eV": -2.9}}, "states_at_the_fermi_level_per_eV_per_atom": 0.48, "mean_states_per_eV_per_atom_in_ranges_from_the_fermi_level": {"−1.5 to 0 eV": 0.17, "−0.3 to 0 eV": 0.19, "0 to 0.3 eV": 1.09, "0 to 1.5 eV": 1.84}, "shares_at_the_fermi_level_percent": {"Ce 4f": 40, "Hf 5d": 27, "Ce 5d": 19, "Se 4p": 5, "the rest": 9}, "states_at_the_fermi_level_per_eV_per_atom_of_its_element": {"Ce 5d": 0.49, "Ce 4f": 1.02, "Hf 5d": 2.12, "Se 4p": 0.051}}, "structure": {"cell": {"a": 8.531, "c": 23.717}, "sites": [["Rb", "3a", 0, 0, 0], ["Rb", "9e", 0.5, 0, 0], ["Ce", "9d", 0.5, 0, 0.5], ["Hf", "3b", 0, 0, 0.5], ["Se", "6c", 0, 0, 0.2365], ["Se", "18h", 0.1538, 0.8462, 0.5656]], "relaxed_in": "r²SCAN+rVV10", "starting_structure": "a calculated one from the Alexandria database"}, "ground_state": {"method": "r²SCAN+rVV10", "program": "our DFT code", "energy_above_hull_meV_per_atom": 46, "magnetic_order": "ferromagnetic", "kind_of_order_is_decided_in_this_method": false}, "notes_on_the_results": {"notes": ["Part of Ce 5d lies far down, among the s bands, which pull its lower mark down to −12.4 eV, and can pull its centre too, which comes out at −4.65 eV, so neither is given as a value.", "Part of Hf 5d lies far down, among the s bands, which pull its lower mark down to −10.3 eV, and can pull its centre too, which comes out at −4.35 eV, so neither is given as a value.", "Within 1.5 eV of the Fermi level the density of states, per eV and atom and averaged over about 0.1 eV, is highest (4.01) at +1.20 eV. It stays above half of that from +0.98 to +1.38 eV. Unaveraged, it is under 0.002, as in a gap or a very light band, from about −2.43 to −0.88 eV.", "These states are calculated without spin–orbit coupling, which would split Ce 4f, Hf 5d, Rb 4p and Se 4p.", "The remaining notes are on the crystal's structure and ground state.", "The magnetic order is undecided, since the lowest states are too close to rank with confidence."]}, "run_times": {"this_property": ["Our DFT code, r²SCAN+rVV10 single point with density of states (16 atoms, 5×5×5 k-mesh, 10×10×10 k-mesh for the density of states, spin-polarised): 3.4 min on 16 vCPUs (Intel Xeon)."]}}